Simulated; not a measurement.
{"formula": "Rb2CrH5", "space_group": "P4/mmm", "property": "refractive index and optical absorption", "method": {"name": "r²SCAN by independent particles, moved to HSE06's gap, without excitons, local fields, phonons or spin–orbit coupling", "program": "dft", "known_error": "We have no test on magnets, and in our tests on 54 other crystals with direct gaps over 1.2 eV, it missed the refractive index measured below the gap by 3% on average."}, "notes": ["In a magnet one shift for all transitions is crude, and those within an ion's own shell, which colour many such crystals, are missing.", "HSE06 can open a false gap in a magnetic chalcogenide, pnictide or intermetallic compound of V, Cr, Fe, Co or Ni that is really a metal, or make a real gap far too wide: in one of our tests three times the measured one.", "The onsets share the error of HSE06's gap. In our tests on 44 magnetic insulators of 3d metals, HSE06 missed the measured gap, mostly an edge of absorption, by 0.7 eV on average, and was usually too wide.", "The remaining notes are on the crystal's structure and ground state.", "r²SCAN can choose the wrong magnetic order, or give one to a crystal that really has none."], "caution": "The crystal's structure or ground state is in some doubt; see the notes after the results.", "structure": {"cell": {"a": 6.297, "c": 3.646}, "sites": [["Rb", "2e", 0, 0.5, 0.5], ["Cr", "1a", 0, 0, 0], ["H", "1b", 0, 0, 0.5], ["H", "4j", 0.1951, 0.1951, 0]], "relaxed_in": "r²SCAN", "starting_structure": "a calculated one, made by putting other elements into a structure from the Materials Project or the Crystallography Open Database and relaxing it with the learned potential PET-OMat"}, "values": {"refractive_index_at_long_wavelengths": 1.65, "electronic_permittivity": 2.72, "refractive_index_at_589_nm": 1.68, "refractive_index_at_589_nm_by_polarisation": {"across c": 1.68, "along c": 1.7}, "birefringence_at_long_wavelengths": 0.015, "birefringence_at_589_nm": 0.019, "abbe_number": 26, "onset_of_direct_absorption_at_1_per_μm_eV": 4.65, "onset_above_band_gap_eV": 0.77, "onset_of_direct_absorption_at_10_per_μm_eV": 5.51, "direct_absorption_at_589_nm_per_μm": 0, "efficiency_of_an_ideal_solar_cell_0.5_μm_thick_by_direct_absorption_percent": 0.0}, "ground_state": {"method": "r²SCAN", "program": "dft", "energy_above_hull_meV_per_atom": 12, "magnetic_order": "antiferromagnetic"}, "notes_on_the_results": {"notes": ["Every transition is moved up by 1.47 eV, which makes the least direct gap 4.18 eV, as in HSE06. The band gap in HSE06 is 3.89 eV, and without phonons nothing is absorbed between the two.", "The transition across r²SCAN's least direct gap is forbidden or nearly so: its Kane energy 2|p|²/m is under 0.01 eV. The first transition at that point whose mean Kane energy is 1 eV or more lies 1.26 eV higher.", "Direct absorption that is under 1 per μm, but can still matter in a thick piece, begins at the least direct gap of 4.18 eV.", "Some polarisation reaches 1 per μm at 4.59 eV, and at 5.32 eV all of them do, a spread of 0.73 eV. By axis, it is first reached at 4.59 eV across c and 5.32 eV along c.", "Up to 11 eV, the mean ε₂, smoothed by 0.1 eV, has peaks of 5.2 at 6.1 eV and 1.9 at 7.6 eV.", "The remaining notes are on the crystal's structure and ground state.", "Without a U, the gap in r²SCAN of a compound with moments on an open d shell can be several times too narrow."]}, "run_times": {"this_property": ["HSE06 single point with band energies (16 atoms, 32 k-points, bands at 1 k-point, spin-polarised): 15 s on 16 vCPUs (AMD EPYC).", "r²SCAN single point with independent-particle optics (16 atoms, 150 k-points, 75-point k-mesh for the optics, 105 bands, k·p interpolation between the k-points, spin-polarised): 94 s on 4 vCPUs (AMD EPYC).", "r²SCAN single point with independent-particle optics (16 atoms, 150 k-points, 1 k-point for the optics, 38 empty bands, spin-polarised): 23 s on 4 vCPUs (AMD EPYC).", "Together these used 12 vCPU-minutes."]}}